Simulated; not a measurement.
{"formula": "Li3Al(BO3)2", "space_group": "P-1", "property": "electric field gradients and quadrupole couplings", "method": {"name": "r²SCAN", "program": "dft", "known_error": "In our tests on 74 crystals, 83 quadrupole couplings of various elements lay typically 10% from the measured ones, and within 25% four times in five, though small ones can be far off."}, "notes": ["The gradients are for atoms at rest. Vzz is the tensor's principal value of largest size. A coupling is the size of eQVzz/h, for the isotope's tabulated quadrupole moment Q (Stone, IAEA, INDC(NDS)-0833, 2021). A site's number counts its element's sites in the structure's order.", "The remaining notes are on the crystal's structure and ground state.", "The gap in r²SCAN is typically 20 to 30% too narrow, by our tests."], "caution": "Some of these results are doubtful; see the notes after them.", "values": {"sites": {"Li1": {"Vzz_1e21_V_per_m2": -0.082, "asymmetry": 0.47, "isotope": "7Li", "quadrupole_coupling_size_MHz": 0.079, "highest_NQR_line_MHz": 0.041}, "Li2": {"Vzz_1e21_V_per_m2": -0.24, "asymmetry": 0.65, "isotope": "7Li", "quadrupole_coupling_size_MHz": 0.23, "highest_NQR_line_MHz": 0.123}, "Li3": {"Vzz_1e21_V_per_m2": 0.08, "asymmetry": 0.5, "isotope": "7Li", "quadrupole_coupling_size_MHz": 0.077, "highest_NQR_line_MHz": 0.04}, "Al": {"Vzz_1e21_V_per_m2": -1.78, "asymmetry": 0.71, "Vzz_axis": "at 29° to its shortest bond (to O)", "isotope": "27Al", "quadrupole_coupling_size_MHz": 6.3, "highest_NQR_line_MHz": 1.75}, "B1": {"Vzz_1e21_V_per_m2": 2.65, "asymmetry": 0.38, "isotope": "11B", "quadrupole_coupling_size_MHz": 2.6, "highest_NQR_line_MHz": 1.33}, "B2": {"Vzz_1e21_V_per_m2": 2.74, "asymmetry": 0.42, "isotope": "11B", "quadrupole_coupling_size_MHz": 2.69, "highest_NQR_line_MHz": 1.38}, "O1": {"Vzz_1e21_V_per_m2": 7.16, "asymmetry": 0.46, "isotope": "17O", "quadrupole_coupling_size_MHz": 4.43, "highest_NQR_line_MHz": 1.28}, "O2": {"Vzz_1e21_V_per_m2": -6.74, "asymmetry": 0.51, "isotope": "17O", "quadrupole_coupling_size_MHz": 4.17, "highest_NQR_line_MHz": 1.2}, "O3": {"Vzz_1e21_V_per_m2": 6.25, "asymmetry": 0.69, "isotope": "17O", "quadrupole_coupling_size_MHz": 3.87, "highest_NQR_line_MHz": 1.08}, "O4": {"Vzz_1e21_V_per_m2": -6.38, "asymmetry": 0.6, "isotope": "17O", "quadrupole_coupling_size_MHz": 3.95, "highest_NQR_line_MHz": 1.12}, "O5": {"Vzz_1e21_V_per_m2": 6.44, "asymmetry": 0.31, "isotope": "17O", "quadrupole_coupling_size_MHz": 3.99, "highest_NQR_line_MHz": 1.17}, "O6": {"Vzz_1e21_V_per_m2": -6.9, "asymmetry": 0.9, "isotope": "17O", "quadrupole_coupling_size_MHz": 4.27, "highest_NQR_line_MHz": 1.15}}}, "structure": {"cell": {"a": 4.871, "b": 6.159, "c": 7.879, "alpha": 74.61, "beta": 89.29, "gamma": 89.49}, "sites": [["Li", "2i", 0.1682, 0.2626, 0.3892], ["Li", "2i", 0.1765, 0.9687, 0.7385], ["Li", "2i", 0.3192, 0.1037, 0.0716], ["Al", "2i", 0.3508, 0.4471, 0.7278], ["B", "2i", 0.1642, 0.6732, 0.0901], ["B", "2i", 0.3414, 0.8215, 0.4301], ["O", "2i", 0.1208, 0.3377, 0.8978], ["O", "2i", 0.2085, 0.9904, 0.3192], ["O", "2i", 0.2266, 0.7059, 0.592], ["O", "2i", 0.2924, 0.8366, 0.9681], ["O", "2i", 0.3103, 0.5139, 0.2167], ["O", "2i", 0.3882, 0.2419, 0.6045]], "relaxed_in": "r²SCAN", "starting_structure": "a measured one from the Crystallography Open Database"}, "ground_state": {"method": "r²SCAN", "program": "dft", "energy_above_hull_meV_per_atom": 16, "magnetic_order": "none"}, "notes_on_the_results": {"notes": ["By Löwdin's projections, Al's p orbital along the axis of Vzz holds 0.39 electrons, and the two across it 0.38 each on average. These counts move charge from anions to cations, so they compare only between sites with like neighbours, and to about 0.03 electron. In our tests an imbalance of under 0.2 electron followed the gradient poorly.", "Where the asymmetry is near 1, Vzz's sign and axis say little.", "The remaining notes are on the crystal's structure and ground state.", "Learned potentials relaxed some other structures of this formula and put them higher, and DFT didn't calculate them, so one may still be lower."]}, "run_times": {"this_property": ["r²SCAN single point with electric field gradients (24 atoms, 160 k-points): 8 s on 16 vCPUs (AMD EPYC).", "r²SCAN single point (24 atoms, 160 k-points): 14 s on 16 vCPUs (AMD EPYC).", "Together these used 5.9 vCPU-minutes."]}}